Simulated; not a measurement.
{"formula": "Ti3Rh2Pd2", "space_group": "C2/m", "property": "orbital make-up of the electronic states", "method": {"name": "r²SCAN, with Löwdin's projections of the states", "program": "our DFT code", "known_error": "In our tests on 61 crystals, our DFT code and VASP agreed within 0.05 eV on a centre and 1 point on a share nine times in ten, but another choice of orbitals often changes a share by 10 to 60% of itself, and typically moves a centre by 0.1 eV, or by 0.3 for an early metal's d and 0.7 for a metal's p."}, "notes": ["Our DFT code projects the states on free atoms' orbitals, made orthogonal by Löwdin's method, and our own script averages over energy, so counts and shares are approximate.", "A shell's centre is the mean energy of the middle 80% of its filled states, over all its element's atoms, and its marks are the means around their 10% and 90% points. Its count includes its share of the bonds, so a formally empty shell has one too.", "Energies are from the Fermi level, and states are counted down to −12 eV, or −17 for Ti 3d. A shell may have gaps between its marks, so its centre is a mean and needn't be a level. Weight in a distant band can pull a mark far out, and the centre too.", "Densities of states are of both spins, and are converged to about 5%, except beside narrow peaks and in dips. Those at the Fermi level are averaged over about 0.1 eV, so beside a steep edge they take in its tail.", "The rest of the states lies in shells that aren't named, such as most elements' outer s, or in no orbital, as between the atoms. Most metals' empty p shells aren't projected on, so their neighbours' counts and shares take in part of that weight."], "structure": {"cell": {"a": 8.383, "b": 3.934, "c": 6.578, "beta": 104.74}, "sites": [["Ti", "2a", 0, 0, 0], ["Ti", "4i", 0.399, 0, 0.2889], ["Rh", "4i", 0.3051, 0, 0.8758], ["Pd", "4i", 0.1328, 0, 0.4192]], "relaxed_in": "r²SCAN", "starting_structure": "a calculated one from the Alexandria database"}, "values": {"filled_shells": {"Ti 3d": {"electrons_per_atom": 2.8, "centre_eV": -2.53, "lower_mark_eV": -4.9, "upper_mark_eV": -0.4}, "Rh 4d": {"electrons_per_atom": 8.3, "centre_eV": -3.29, "lower_mark_eV": -4.9, "upper_mark_eV": -1.6}, "Pd 4d": {"electrons_per_atom": 9.2, "centre_eV": -3.77, "lower_mark_eV": -5.2, "upper_mark_eV": -2.0}}, "states_at_the_fermi_level_per_eV_per_atom": 0.79, "mean_states_per_eV_per_atom_in_ranges_from_the_fermi_level": {"−1.5 to 0 eV": 0.59, "−0.3 to 0 eV": 0.51, "0 to 0.3 eV": 1.16, "0 to 1.5 eV": 1.27}, "shares_at_the_fermi_level_percent": {"Ti 3d": 63, "Rh 4d": 14, "Pd 4d": 7, "the rest": 16}, "states_at_the_fermi_level_per_eV_per_atom_of_its_element": {"Ti 3d": 1.17, "Rh 4d": 0.39, "Pd 4d": 0.2}}, "ground_state": {"method": "r²SCAN", "program": "our DFT code", "energy_above_hull_meV_per_atom": 54, "magnetic_order": "none"}, "notes_on_the_results": {"notes": ["Within 1.5 eV of the Fermi level the density of states, per eV and atom and averaged over about 0.1 eV, is highest (1.65) at +1.40 eV. Within 1.5 eV of the Fermi level it is lowest (0.49) at −0.20 eV."]}, "run_times": {"this_property": ["Our DFT code, r²SCAN single point with density of states (7 atoms, 600 k-points, 3,971-point k-mesh for the density of states): 48 s on 16 vCPUs (AMD EPYC)."]}}